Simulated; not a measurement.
{"material": "amorphous Zr₀.₈Si₀.₂O₂ on Si", "family": "amorphous insulators on silicon, germanium and other cubic channels", "design": {"channel": "Si", "host": "Zr", "guest": "Si", "share": 0.2, "nitrogen": 0}, "what": "one periodic stack of amorphous Zr₀.₈Si₀.₂O₂ and Si(001), with two interfaces", "formula": "Zr32O96Si96", "method": "A stack is periodic, with two abrupt interfaces on Si(001), and has no native oxide, interlayer, hydrogen or fixed charge. The insulator has just enough extra anions to take the electrons of the faces' cut bonds. The insulator was melted and quenched between the faces by the learned potential PET-MAD, with every mass set to 25 u, under restraints that keep the channel whole, its back bonds free of anions, the anions apart and the film unpolarised. Then r²SCAN relaxed it for up to about eight steps at one k-point, with the channel's inner planes held, and lined up the two sides by the potentials at their atoms. The insulator's edges are medians over 6 cells of the glass alone, which PET-MAD quenched and r²SCAN relaxed. They are from PBE0 with 1/ε∞ of exact exchange, in one snapshot of PET-MAD's zero-point and 300 K vibrations. The channel's edges are HSE06's at r²SCAN's lattice, with the valence edge raised as spin–orbit coupling raises r²SCAN's. The code is our DFT code, but for the channel's lattice and spin–orbit shift and the glass's ε∞, which are VASP's.", "check_against_measurements": {"summary": "This method failed its check, against internal photoemission from one group on 12 channels and photoemission from seven groups on silicon. Between channels, a change in the insulator's conduction edge over the channel's valence edge was 0.68 eV off (root mean square), where 0.5 was allowed and predicting no change gives 0.70. A change of insulator was 0.69 eV off for electrons, against 0.64, and 0.87 for holes, against 0.92. Without silica, both were about twice as far off as predicting no change. Against internal photoemission, the conduction edges of insulators other than silica lay 0.5 eV too low on silicon, on average, and 0.5 eV too high on germanium. Barriers for holes were 0.7 eV too high on average, and Al₂O₃'s and HfO₂'s on silicon 0.9 to 2.3 eV too high. Nine of the alloy channels weren't compared, SiGe among them. The channel's gap, which the barrier for electrons subtracts, is unchecked, as are the density, the permittivity and the bonds.", "properties": {}}, "caveats": ["The potential feels no long-range field, and it sets where the ions near the interface end up, and so the interface's dipole. Melting eight pairs again in r²SCAN moved their mean barriers by up to 0.7 eV, and the standard errors leave that out.", "A stack has a gap if r²SCAN gives it over 0.3 eV at its one k-point. The others are averaged in, and the mean is unsound if they are the majority.", "By our own rule, a cell is partly crystallised if its cations' strongest Bragg peak is over half a perfect crystal's. Glassy ones have 0.15 to 0.4 of it, and some lie between.", "The hybrid's gaps of these glasses can miss those of real films by about 2 eV either way. Silica's is 9.9 eV against a measured 8.9 (Afanas'ev and Stesmans, 2000)."], "why_null": "On silicon, melts by this potential put the conduction edges of Al₂O₃, AlN and ZrO₂ 0.9 to 1.7 eV below those from internal photoemission, so such melts' barriers are left null where the cations are mostly Al or mostly Zr.", "against_photoemission": "This very pair wasn't compared. In the check's ZrO₂ on Si, the insulator's conduction edge over the channel's valence edge is 0.57 eV below the median of 3 series of measurements (whose values span 1.0 eV), and the barrier for holes is 0.30 eV above the median of 3 series of measurements (whose values span 0.6 eV). This design may miss by another amount.", "this_stack": {"electron_barrier_ev": null, "hole_barrier_ev": null, "r2scan_gap_at_one_k_point_ev": 1.269}, "mean_of_all_stacks": {"electron_barrier_ev": null, "hole_barrier_ev": null, "percent_with_a_gap": 100.0}, "partly_crystallised": false, "strongest_bragg_peak_of_the_cations": 0.236, "mean_atom_of_the_channel_faces": {"bonds_to_insulator_anions": 2.0, "bonds_to_insulator_cations": 0.0, "bonds_along_the_face": 0.0, "share_with_under_four_bonds": 0.0}, "largest_force_left_ev_angstrom": 0.128, "quench_ps": 13.8, "structure_from_learned_potential": {"lattice_angstrom": [[10.88, 0.0, 0.0], [0.0, 10.88, 0.0], [0.0, 0.0, 31.797]], "sites_fractional": [["Si", 0.9754, 0.9637, 0.4286], ["Si", 0.2605, 0.263, 0.4268], ["Si", 0.9875, 0.4822, 0.4259], ["Si", 0.266, 0.7885, 0.4341], ["Si", 0.4889, 0.9811, 0.4283], ["Si", 0.7638, 0.2805, 0.4219], ["Si", 0.4699, 0.4665, 0.4265], ["Si", 0.7793, 0.7454, 0.4283], ["Si", 0.1228, 0.3693, 0.3836], ["Si", 0.3767, 0.1221, 0.3861], ["Si", 0.1262, 0.8757, 0.3849], ["Si", 0.3655, 0.6275, 0.3915], ["Si", 0.6174, 0.3777, 0.3801], ["Si", 0.8744, 0.121, 0.3884], ["Si", 0.6284, 0.8623, 0.3886], ["Si", 0.8859, 0.6228, 0.3815], ["Si", 0.997, 0.2442, 0.3425], ["Si", 0.2498, 0.0022, 0.3424], ["Si", 0.0057, 0.7519, 0.3408], ["Si", 0.2478, 0.5032, 0.3438], ["Si", 0.4967, 0.2446, 0.3409], ["Si", 0.7464, 0.997, 0.3445], ["Si", 0.4969, 0.7447, 0.345], ["Si", 0.7507, 0.5028, 0.3408], ["Si", 0.125, 0.125, 0.2994], ["Si", 0.375, 0.375, 0.2994], ["Si", 0.125, 0.625, 0.2994], ["Si", 0.375, 0.875, 0.2994], ["Si", 0.625, 0.125, 0.2994], ["Si", 0.875, 0.375, 0.2994], ["Si", 0.625, 0.625, 0.2994], ["Si", 0.875, 0.875, 0.2994], ["Si", 0.0, 0.0, 0.2566], ["Si", 0.25, 0.25, 0.2566], ["Si", 0.0, 0.5, 0.2566], ["Si", 0.25, 0.75, 0.2566], ["Si", 0.5, 0.0, 0.2566], ["Si", 0.75, 0.25, 0.2566], ["Si", 0.5, 0.5, 0.2566], ["Si", 0.75, 0.75, 0.2566], ["Si", 0.125, 0.375, 0.2138], ["Si", 0.375, 0.125, 0.2138], ["Si", 0.125, 0.875, 0.2138], ["Si", 0.375, 0.625, 0.2138], ["Si", 0.625, 0.375, 0.2138], ["Si", 0.875, 0.125, 0.2138], ["Si", 0.625, 0.875, 0.2138], ["Si", 0.875, 0.625, 0.2138], ["Si", 0.0, 0.25, 0.1711], ["Si", 0.25, 0.0, 0.1711], ["Si", 0.0, 0.75, 0.1711], ["Si", 0.25, 0.5, 0.1711], ["Si", 0.5, 0.25, 0.1711], ["Si", 0.75, 0.0, 0.1711], ["Si", 0.5, 0.75, 0.1711], ["Si", 0.75, 0.5, 0.1711], ["Si", 0.125, 0.125, 0.1283], ["Si", 0.375, 0.375, 0.1283], ["Si", 0.125, 0.625, 0.1283], ["Si", 0.375, 0.875, 0.1283], ["Si", 0.625, 0.125, 0.1283], ["Si", 0.875, 0.375, 0.1283], ["Si", 0.625, 0.625, 0.1283], ["Si", 0.875, 0.875, 0.1283], ["Si", 0.0015, 0.0011, 0.0826], ["Si", 0.2515, 0.2473, 0.0841], ["Si", 0.002, 0.4988, 0.0886], ["Si", 0.2472, 0.7547, 0.0859], ["Si", 0.5007, 0.9978, 0.082], ["Si", 0.7492, 0.2535, 0.0832], ["Si", 0.499, 0.5018, 0.0842], ["Si", 0.7468, 0.7533, 0.084], ["Si", 0.1266, 0.3809, 0.0451], ["Si", 0.3727, 0.1253, 0.0381], ["Si", 0.128, 0.8735, 0.0393], ["Si", 0.3725, 0.6324, 0.0436], ["Si", 0.6195, 0.3804, 0.0388], ["Si", 0.8849, 0.1352, 0.039], ["Si", 0.6262, 0.8707, 0.0354], ["Si", 0.8794, 0.6226, 0.0474], ["Si", 0.9867, 0.2952, 0.9968], ["Si", 0.2702, 0.9779, 0.9945], ["Si", 0.0183, 0.7199, 0.002], ["Si", 0.2318, 0.5245, 0.0031], ["Si", 0.5148, 0.2348, 0.9944], ["Si", 0.7345, 0.0344, 0.9992], ["Si", 0.4685, 0.759, 0.9934], ["Si", 0.7713, 0.4929, 0.0017], ["O", 0.7366, 0.5755, 0.9609], ["Zr", 0.9486, 0.4486, 0.6556], ["O", 0.7911, 0.5408, 0.6488], ["O", 0.15, 0.4691, 0.658], ["O", 0.572, 0.7435, 0.7636], ["O", 0.7514, 0.4178, 0.5434], ["Si", 0.1429, 0.1187, 0.7512], ["Zr", 0.5886, 0.8846, 0.725], ["O", 0.6889, 0.8261, 0.9151], ["O", 0.4772, 0.6922, 0.946], ["O", 0.7769, 0.7775, 0.6112], ["O", 0.3806, 0.4023, 0.6263], ["O", 0.9045, 0.8879, 0.5435], ["O", 0.0384, 0.692, 0.6506], ["Zr", 0.4544, 0.5956, 0.7402], ["O", 0.7715, 0.0187, 0.8678], ["Zr", 0.0796, 0.5103, 0.5351], ["O", 0.9854, 0.4692, 0.7197], ["O", 0.8676, 0.3841, 0.9875], ["O", 0.1546, 0.813, 0.8306], ["O", 0.8725, 0.8587, 0.4413], ["Si", 0.0301, 0.8708, 0.8497], ["Zr", 0.0591, 0.168, 0.5108], ["O", 0.5808, 0.2455, 0.5485], ["O", 0.5721, 0.8592, 0.8412], ["O", 0.5366, 0.9445, 0.6576], ["O", 0.8552, 0.1198, 0.5228], ["O", 0.7822, 0.0166, 0.9508], ["O", 0.2536, 0.5338, 0.5478], ["O", 0.4788, 0.7379, 0.6945], ["O", 0.5373, 0.4789, 0.5607], ["O", 0.062, 0.3685, 0.8621], ["O", 0.5556, 0.0178, 0.9087], ["O", 0.9427, 0.8085, 0.7352], ["Zr", 0.4426, 0.1993, 0.7548], ["O", 0.0839, 0.3526, 0.7776], ["Si", 0.8382, 0.0109, 0.5587], ["O", 0.3898, 0.2566, 0.8111], ["O", 0.0094, 0.6892, 0.5314], ["O", 0.7452, 0.9223, 0.7664], ["Zr", 0.9508, 0.7233, 0.5933], ["O", 0.5967, 0.1937, 0.8407], ["Zr", 0.9207, 0.1347, 0.6691], ["O", 0.3033, 0.3607, 0.8872], ["O", 0.0416, 0.3304, 0.533], ["O", 0.186, 0.2095, 0.4666], ["O", 0.5169, 0.6827, 0.612], ["O", 0.5481, 0.4949, 0.469], ["Zr", 0.6568, 0.6587, 0.6552], ["O", 0.0359, 0.9986, 0.4739], ["O", 0.2605, 0.1947, 0.7292], ["O", 0.8554, 0.4003, 0.4392], ["O", 0.3821, 0.8825, 0.4411], ["O", 0.9438, 0.9195, 0.8102], ["Zr", 0.2926, 0.3125, 0.6705], ["O", 0.7535, 0.0625, 0.6799], ["O", 0.2128, 0.0271, 0.9503], ["Zr", 0.2049, 0.2979, 0.8286], ["Zr", 0.911, 0.3231, 0.7578], ["Zr", 0.4505, 0.2274, 0.8837], ["O", 0.3455, 0.9372, 0.5927], ["O", 0.7955, 0.197, 0.7889], ["Si", 0.1678, 0.6184, 0.6607], ["O", 0.1174, 0.6128, 0.9842], ["O", 0.5519, 0.0426, 0.4699], ["Zr", 0.718, 0.4776, 0.4864], ["Zr", 0.636, 0.369, 0.8149], ["O", 0.9644, 0.2793, 0.6355], ["Zr", 0.3889, 0.542, 0.5898], ["Zr", 0.2499, 0.6609, 0.8315], ["Zr", 0.1888, 0.0043, 0.6152], ["O", 0.6869, 0.997, 0.5595], ["O", 0.082, 0.9777, 0.8815], ["Si", 0.7023, 0.9776, 0.9101], ["O", 0.5559, 0.5288, 0.7933], ["Zr", 0.6215, 0.6901, 0.823], ["O", 0.2852, 0.1288, 0.8781], ["Zr", 0.0936, 0.8507, 0.7033], ["Zr", 0.7103, 0.9449, 0.6353], ["Zr", 0.8247, 0.6884, 0.9206], ["Zr", 0.1102, 0.4431, 0.9142], ["Zr", 0.9141, 0.5744, 0.8375], ["O", 0.6531, 0.3382, 0.621], ["O", 0.1785, 0.667, 0.709], ["O", 0.4787, 0.2646, 0.9458], ["O", 0.1986, 0.7817, 0.4791], ["O", 0.4448, 0.6629, 0.8622], ["O", 0.7546, 0.6506, 0.4677], ["O", 0.3239, 0.4569, 0.7226], ["O", 0.0636, 0.3019, 0.9533], ["O", 0.717, 0.8119, 0.6859], ["O", 0.9547, 0.5474, 0.9018], ["O", 0.5822, 0.5161, 0.6936], ["Si", 0.2201, 0.0081, 0.899], ["O", 0.0652, 0.6067, 0.803], ["O", 0.1033, 0.8382, 0.5863], ["O", 0.366, 0.3647, 0.4397], ["O", 0.5311, 0.4059, 0.8723], ["O", 0.7008, 0.2673, 0.4688], ["O", 0.8176, 0.4353, 0.8045], ["O", 0.3794, 0.8781, 0.9809], ["O", 0.2944, 0.4729, 0.9601], ["O", 0.2228, 0.1741, 0.6382], ["O", 0.8635, 0.0468, 0.6072], ["O", 0.7364, 0.6081, 0.8659], ["Zr", 0.0857, 0.8601, 0.5232], ["O", 0.0123, 0.1683, 0.7279], ["O", 0.1492, 0.1385, 0.8007], ["Zr", 0.6319, 0.3424, 0.6842], ["O", 0.9386, 0.7658, 0.9623], ["Zr", 0.1601, 0.5133, 0.7544], ["O", 0.5368, 0.0419, 0.7604], ["O", 0.5919, 0.3142, 0.755], ["O", 0.6237, 0.1329, 0.9934], ["O", 0.1266, 0.0489, 0.5504], ["O", 0.813, 0.3081, 0.7002], ["Zr", 0.3998, 0.8238, 0.6376], ["Si", 0.6319, 0.3702, 0.572], ["Si", 0.8658, 0.8349, 0.7768], ["O", 0.3155, 0.8941, 0.8909], ["O", 0.1575, 0.9745, 0.7413], ["O", 0.247, 0.887, 0.6645], ["O", 0.468, 0.2498, 0.6894], ["O", 0.811, 0.7092, 0.7983], ["O", 0.2309, 0.5851, 0.8906], ["O", 0.9859, 0.5356, 0.5917], ["O", 0.2576, 0.4738, 0.8095], ["Zr", 0.4015, 0.5162, 0.9055], ["O", 0.2832, 0.6573, 0.6314], ["O", 0.0441, 0.5192, 0.4702], ["Zr", 0.4841, 0.8365, 0.8972], ["Zr", 0.6551, 0.128, 0.5122], ["Zr", 0.7024, 0.0603, 0.8118], ["O", 0.0322, 0.984, 0.6617], ["O", 0.944, 0.7633, 0.8707], ["O", 0.3192, 0.671, 0.773]]}, "structure_after_r2scan": {"lattice_angstrom": [[10.88, 0.0, 0.0], [0.0, 10.88, 0.0], [0.0, 0.0, 31.797]], "sites_fractional": [["Si", 0.9754, 0.9621, 0.429], ["Si", 0.2628, 0.2625, 0.4274], ["Si", 0.9871, 0.4804, 0.4264], ["Si", 0.2667, 0.7868, 0.4341], ["Si", 0.4884, 0.9788, 0.429], ["Si", 0.7634, 0.2784, 0.4226], ["Si", 0.4708, 0.4653, 0.4274], ["Si", 0.7798, 0.7454, 0.4285], ["Si", 0.124, 0.3685, 0.3845], ["Si", 0.3774, 0.121, 0.3869], ["Si", 0.1266, 0.8751, 0.3854], ["Si", 0.3666, 0.6264, 0.3922], ["Si", 0.6176, 0.3766, 0.3807], ["Si", 0.8751, 0.1199, 0.389], ["Si", 0.6279, 0.8616, 0.3893], ["Si", 0.8864, 0.6223, 0.3822], ["Si", 0.9977, 0.2447, 0.3427], ["Si", 0.2499, 0.002, 0.3425], ["Si", 0.0055, 0.7515, 0.3409], ["Si", 0.2482, 0.5029, 0.344], ["Si", 0.4962, 0.244, 0.3411], ["Si", 0.7461, 0.9956, 0.3446], ["Si", 0.4968, 0.7444, 0.345], ["Si", 0.7508, 0.5024, 0.3411], ["Si", 0.125, 0.125, 0.2994], ["Si", 0.375, 0.375, 0.2994], ["Si", 0.125, 0.625, 0.2994], ["Si", 0.375, 0.875, 0.2994], ["Si", 0.625, 0.125, 0.2994], ["Si", 0.875, 0.375, 0.2994], ["Si", 0.625, 0.625, 0.2994], ["Si", 0.875, 0.875, 0.2994], ["Si", 0.0, 0.0, 0.2566], ["Si", 0.25, 0.25, 0.2566], ["Si", 0.0, 0.5, 0.2566], ["Si", 0.25, 0.75, 0.2566], ["Si", 0.5, 0.0, 0.2566], ["Si", 0.75, 0.25, 0.2566], ["Si", 0.5, 0.5, 0.2566], ["Si", 0.75, 0.75, 0.2566], ["Si", 0.125, 0.375, 0.2138], ["Si", 0.375, 0.125, 0.2138], ["Si", 0.125, 0.875, 0.2138], ["Si", 0.375, 0.625, 0.2138], ["Si", 0.625, 0.375, 0.2138], ["Si", 0.875, 0.125, 0.2138], ["Si", 0.625, 0.875, 0.2138], ["Si", 0.875, 0.625, 0.2138], ["Si", 0.0, 0.25, 0.1711], ["Si", 0.25, 0.0, 0.1711], ["Si", 0.0, 0.75, 0.1711], ["Si", 0.25, 0.5, 0.1711], ["Si", 0.5, 0.25, 0.1711], ["Si", 0.75, 0.0, 0.1711], ["Si", 0.5, 0.75, 0.1711], ["Si", 0.75, 0.5, 0.1711], ["Si", 0.125, 0.125, 0.1283], ["Si", 0.375, 0.375, 0.1283], ["Si", 0.125, 0.625, 0.1283], ["Si", 0.375, 0.875, 0.1283], ["Si", 0.625, 0.125, 0.1283], ["Si", 0.875, 0.375, 0.1283], ["Si", 0.625, 0.625, 0.1283], ["Si", 0.875, 0.875, 0.1283], ["Si", 0.0004, 0.0019, 0.0833], ["Si", 0.2509, 0.2479, 0.0848], ["Si", 0.0022, 0.4986, 0.0889], ["Si", 0.2472, 0.7544, 0.0865], ["Si", 0.5, 0.9984, 0.0824], ["Si", 0.7487, 0.2539, 0.0833], ["Si", 0.4992, 0.5012, 0.0849], ["Si", 0.7466, 0.7536, 0.0846], ["Si", 0.127, 0.3803, 0.0455], ["Si", 0.371, 0.1267, 0.0387], ["Si", 0.126, 0.8736, 0.0405], ["Si", 0.3735, 0.6317, 0.0446], ["Si", 0.6183, 0.3813, 0.039], ["Si", 0.8846, 0.1353, 0.0392], ["Si", 0.6264, 0.8714, 0.036], ["Si", 0.8786, 0.6232, 0.0485], ["Si", 0.9861, 0.2959, 0.9982], ["Si", 0.2689, 0.9774, 0.997], ["Si", 0.0176, 0.7197, 0.0037], ["Si", 0.2316, 0.5254, 0.0044], ["Si", 0.513, 0.2353, 0.9953], ["Si", 0.7325, 0.0354, 0.0003], ["Si", 0.4689, 0.7608, 0.9957], ["Si", 0.7716, 0.4936, 0.0034], ["O", 0.7379, 0.5761, 0.9623], ["Zr", 0.9494, 0.4513, 0.656], ["O", 0.7921, 0.5435, 0.6508], ["O", 0.1509, 0.4704, 0.6595], ["O", 0.5747, 0.7426, 0.7648], ["O", 0.7524, 0.4199, 0.5436], ["Si", 0.1406, 0.1196, 0.7527], ["Zr", 0.5904, 0.8839, 0.726], ["O", 0.6895, 0.8267, 0.9161], ["O", 0.4789, 0.695, 0.9482], ["O", 0.7766, 0.7781, 0.6123], ["O", 0.384, 0.4042, 0.6289], ["O", 0.9056, 0.8865, 0.5454], ["O", 0.0393, 0.6932, 0.6511], ["Zr", 0.4596, 0.5937, 0.7413], ["O", 0.7709, 0.019, 0.8683], ["Zr", 0.0771, 0.5062, 0.536], ["O", 0.9852, 0.4719, 0.7203], ["O", 0.8672, 0.3849, 0.9892], ["O", 0.1599, 0.8141, 0.832], ["O", 0.8726, 0.8583, 0.443], ["Si", 0.0333, 0.8684, 0.8508], ["Zr", 0.0598, 0.1671, 0.5106], ["O", 0.5837, 0.2439, 0.55], ["O", 0.5738, 0.8558, 0.8422], ["O", 0.537, 0.9444, 0.6583], ["O", 0.8561, 0.1185, 0.5234], ["O", 0.7797, 0.0186, 0.9517], ["O", 0.2505, 0.5287, 0.5502], ["O", 0.4816, 0.7382, 0.6956], ["O", 0.5374, 0.477, 0.5629], ["O", 0.0591, 0.3802, 0.8619], ["O", 0.5546, 0.0172, 0.9092], ["O", 0.9468, 0.8073, 0.7366], ["Zr", 0.4424, 0.1978, 0.7566], ["O", 0.0845, 0.3556, 0.778], ["Si", 0.8404, 0.0114, 0.5595], ["O", 0.3848, 0.249, 0.8129], ["O", 0.0118, 0.6892, 0.5329], ["O", 0.7478, 0.9202, 0.7674], ["Zr", 0.9516, 0.7252, 0.5935], ["O", 0.5961, 0.1923, 0.8407], ["Zr", 0.9202, 0.1352, 0.6699], ["O", 0.3007, 0.3593, 0.8878], ["O", 0.0417, 0.326, 0.5357], ["O", 0.1885, 0.2097, 0.4679], ["O", 0.5167, 0.6833, 0.6131], ["O", 0.5474, 0.4966, 0.4704], ["Zr", 0.6575, 0.6606, 0.6556], ["O", 0.0369, 0.9954, 0.4749], ["O", 0.2596, 0.1952, 0.7314], ["O", 0.8558, 0.3973, 0.4395], ["O", 0.3808, 0.8823, 0.4434], ["O", 0.9461, 0.9176, 0.8117], ["Zr", 0.2934, 0.3124, 0.6717], ["O", 0.7521, 0.0645, 0.6798], ["O", 0.2095, 0.0244, 0.9527], ["Zr", 0.2011, 0.301, 0.8294], ["Zr", 0.9119, 0.3258, 0.7581], ["Zr", 0.4489, 0.2234, 0.8841], ["O", 0.3466, 0.938, 0.5937], ["O", 0.795, 0.2008, 0.7905], ["Si", 0.1682, 0.6198, 0.6612], ["O", 0.1168, 0.6132, 0.986], ["O", 0.5514, 0.0398, 0.471], ["Zr", 0.7184, 0.4778, 0.4859], ["Zr", 0.6403, 0.3677, 0.8162], ["O", 0.967, 0.2809, 0.6378], ["Zr", 0.3886, 0.5407, 0.5905], ["Zr", 0.2529, 0.6608, 0.8322], ["Zr", 0.1889, 0.0043, 0.6151], ["O", 0.689, 0.9975, 0.5618], ["O", 0.0823, 0.9743, 0.8836], ["Si", 0.7017, 0.9779, 0.9107], ["O", 0.5608, 0.5281, 0.7947], ["Zr", 0.6275, 0.6893, 0.824], ["O", 0.2839, 0.126, 0.8809], ["Zr", 0.0959, 0.8527, 0.704], ["Zr", 0.7091, 0.9468, 0.6348], ["Zr", 0.8259, 0.6889, 0.9224], ["Zr", 0.1114, 0.4444, 0.916], ["Zr", 0.921, 0.5709, 0.84], ["O", 0.6576, 0.3395, 0.6218], ["O", 0.1793, 0.6688, 0.7095], ["O", 0.4767, 0.2656, 0.9463], ["O", 0.1988, 0.7766, 0.4797], ["O", 0.4476, 0.66, 0.864], ["O", 0.755, 0.6513, 0.4684], ["O", 0.325, 0.457, 0.7241], ["O", 0.0608, 0.3031, 0.9539], ["O", 0.7182, 0.8139, 0.6864], ["O", 0.9556, 0.5485, 0.9048], ["O", 0.5841, 0.5154, 0.6946], ["Si", 0.2202, 0.0047, 0.9015], ["O", 0.0699, 0.6089, 0.8047], ["O", 0.1046, 0.8387, 0.5871], ["O", 0.3677, 0.3636, 0.4418], ["O", 0.5299, 0.4021, 0.8726], ["O", 0.701, 0.2658, 0.47], ["O", 0.8221, 0.435, 0.8062], ["O", 0.3784, 0.8785, 0.9837], ["O", 0.2916, 0.4735, 0.9607], ["O", 0.2246, 0.1727, 0.6399], ["O", 0.867, 0.0478, 0.608], ["O", 0.7419, 0.6071, 0.8671], ["Zr", 0.0872, 0.8588, 0.5228], ["O", 0.0111, 0.1683, 0.7289], ["O", 0.1413, 0.1414, 0.8024], ["Zr", 0.6311, 0.3413, 0.6848], ["O", 0.9386, 0.7673, 0.9639], ["Zr", 0.1614, 0.5163, 0.7549], ["O", 0.54, 0.0415, 0.7615], ["O", 0.5898, 0.3144, 0.7568], ["O", 0.6218, 0.1335, 0.9941], ["O", 0.1268, 0.0492, 0.5512], ["O", 0.8109, 0.3085, 0.7015], ["Zr", 0.4004, 0.8243, 0.6385], ["Si", 0.635, 0.3698, 0.5725], ["Si", 0.8688, 0.8335, 0.778], ["O", 0.316, 0.8909, 0.894], ["O", 0.1573, 0.9749, 0.7432], ["O", 0.2492, 0.8888, 0.6656], ["O", 0.4673, 0.2489, 0.6913], ["O", 0.8154, 0.7076, 0.7995], ["O", 0.2333, 0.5848, 0.8912], ["O", 0.9851, 0.5363, 0.593], ["O", 0.2589, 0.4733, 0.8103], ["Zr", 0.4018, 0.5125, 0.9065], ["O", 0.284, 0.6585, 0.6323], ["O", 0.039, 0.5147, 0.4721], ["Zr", 0.4851, 0.8334, 0.8983], ["Zr", 0.6551, 0.1268, 0.5124], ["Zr", 0.7039, 0.0605, 0.8122], ["O", 0.0337, 0.9858, 0.663], ["O", 0.9491, 0.7598, 0.8718], ["O", 0.3214, 0.6671, 0.7734]]}, "definitions": "The barrier for holes is the channel's valence edge less the insulator's, and that for electrons is the insulator's conduction edge less the channel's. By our own rule, the glass's valence edge passes over one filled level for every 20 anions, which in oxides usually puts it 0.2 to 0.7 eV under the highest, and with nitrogen can put it further. Its conduction edge passes over up to as many empty levels that are spread over fewer than ten atoms.", "run_times": ["r²SCAN and HSE06 on the channel's crystal in our DFT code (8 atoms): 26 s on 16 vCPUs (Intel Xeon).", "melt, quench and vibrations of the glass with PET-MAD, 6 runs (105 atoms): 1,976 to 2,163 s each on 4 vCPUs (AMD EPYC).", "r²SCAN relaxation of the glass in our DFT code, 6 runs (105 atoms): 172 to 545 s each on 16 vCPUs (AMD EPYC, Intel Xeon).", "levels of the glass in our DFT code, once with HSE06 and twice with dielectric-dependent PBE0, 6 runs (105 atoms): 219 to 463 s each on 16 vCPUs (AMD EPYC, Intel Xeon).", "melt and quench of the insulator on the channel with PET-MAD, 10 runs (224 atoms): 562 to 1,239 s each on 16 vCPUs (AMD EPYC, Intel Xeon).", "r²SCAN relaxation of the stack in our DFT code, 10 runs (224 atoms): 140 to 403 s each on 16 vCPUs (AMD EPYC, Intel Xeon)."]}